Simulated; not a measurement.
{"series": "On HfF₄(100), GaL₃ hands one L to one Hf atom, and leaves with one of the surface's halogen atoms", "what_changes": "the ligand L", "about": "These values are gathered from the members' own records, and the series may have further members that aren't given here. A pair of members is compared in the methods that have both. The methods disagree on it if two put it in opposite orders, each by more than any stated margin, and it's otherwise too close to tell if one is within that margin. Signs are counted likewise. A percentage is null where the mean size is within the margin. Agreement between methods doesn't show that they're right.", "quantities": [{"quantity": "the barrier from the lowest earlier minimum on the surface to the saddle, in eV"}, {"quantity": "the largest rise on the whole way from the reactants to the products, any desorption included, in eV", "methods_and_checks": ["A model of a step in thermal atomic layer etching. Materials and reagents are varied systematically, so this pair needn't be a known or workable etch. A star marks what is bound to the surface. Each gas is the one written molecule, though some would condense or form dimers, as those of Al and Ga do strongly. Plane-wave PAW DFT on slabs in the DFT code, with no zero-point terms. A learned potential proposed the structures, r²SCAN+rVV10 converged them, and any other method is a single point on those. This sort missed our check against the temperatures at which chlorosilanes begin to exchange Cl for F on fluoride powders, which tests only an order. Over 14 cases, the path's highest point over the free reagent in r²SCAN+rVV10 put 16 of 22 like pairs (73%) in the measured order, where the mark was 75% and chance gives 50%. No other reagent or sort of surface was tested. Si(CH₃)₄, which doesn't react, lay above SiCl₄ on 5 of the 5 fluorides that have both values, where the mark was 5 of 6. No single step's measured barrier was found. RPBE has no dispersion term, so can put a state that dispersion binds, as it does a large adsorbed molecule, far too high. The methods' agreement is therefore also counted without it. A search with twice the effort and another seed led DFT to a highest saddle or a product over 0.1 eV lower in 8 of 28 repeated cases (by up to 1.19 eV), and to another sort of outcome in 3. On bare oxides alone, it found a lower one in 4 of 7. "], "members": [{"member": "CH₃", "note": "F* + Ga(CH₃)₃ → CH₃* + GaF(CH₃)₂. Ga goes to a terminal F of the same Hf atom. In r²SCAN+rVV10 this path's own products lie 1.9 eV above the saddle. In r²SCAN+rVV10 it is the leaving molecule's desorption (with any later settling of the surface), after the exchange, from the most strongly bound state that a separate search found, into which no path was calculated. Along the path alone it's 2.06 eV. Its own record lists a doubt.", "r²SCAN+rVV10": 2.26, "HSE06-D3(BJ)": 2.11, "rev-vdW-DF2": 1.87, "RPBE": 1.03, "ωB97M-V": 2.24}, {"member": "Cl", "note": "F* + GaCl₃ → Cl* + GaFCl₂. Ga goes to a terminal F of the same Hf atom. The Ga–F bond is already made at the path's start, and its forming may have a barrier. In r²SCAN+rVV10 this path's own products lie 1.5 eV above the saddle.", "r²SCAN+rVV10": 1.96, "HSE06-D3(BJ)": 1.83, "rev-vdW-DF2": 1.57, "RPBE": 0.69, "ωB97M-V": 1.95}, {"member": "NMe₂", "note": "F* + Ga(NMe₂)₃ → NMe₂* + GaF(NMe₂)₂. NMe₂ is dimethylamide. Ga goes to a bridging F of the same Hf atom. The Ga–F bond is already made at the path's start, and its forming may have a barrier. The path starts after a move of one of the surface's F, whose barrier is unknown. In r²SCAN+rVV10 this path's own products lie 1.9 eV above the saddle. Its own record lists a doubt.", "r²SCAN+rVV10": 2.72, "HSE06-D3(BJ)": 2.39, "rev-vdW-DF2": 2.12, "RPBE": 0.86, "ωB97M-V": 2.77}], "agreement": {"margin": 0.03, "all methods but RPBE": {"on_each_member's_sign": {"agree": 3, "disagree": 0}, "on_each_pair's_order": {"agree": 3, "disagree": 0}}, "all methods": {"on_each_member's_sign": {"agree": 3, "disagree": 0}, "on_each_pair's_order": {"agree": 2, "disagree": 1}}, "HSE06-D3(BJ) against r²SCAN+rVV10": {"on_each_member's_sign": {"agree": 3, "disagree": 0}, "on_each_pair's_order": {"agree": 3, "disagree": 0}, "mean_difference": -0.203, "mean_absolute_difference_as_percent_of_the_mean_size": 8.8, "mean_absolute_difference_in_changes_between_members_as_percent_of_their_mean_size": 26.3}, "rev-vdW-DF2 against r²SCAN+rVV10": {"on_each_member's_sign": {"agree": 3, "disagree": 0}, "on_each_pair's_order": {"agree": 3, "disagree": 0}, "mean_difference": -0.46, "mean_absolute_difference_as_percent_of_the_mean_size": 19.9, "mean_absolute_difference_in_changes_between_members_as_percent_of_their_mean_size": 27.6}, "ωB97M-V against r²SCAN+rVV10": {"on_each_member's_sign": {"agree": 3, "disagree": 0}, "on_each_pair's_order": {"agree": 3, "disagree": 0}, "mean_difference": 0.00667, "mean_absolute_difference_as_percent_of_the_mean_size": 1.2, "mean_absolute_difference_in_changes_between_members_as_percent_of_their_mean_size": 9.2}, "RPBE against r²SCAN+rVV10": {"on_each_member's_sign": {"agree": 3, "disagree": 0}, "on_each_pair's_order": {"agree": 2, "disagree": 1}, "mean_difference": -1.45, "mean_absolute_difference_as_percent_of_the_mean_size": 62.8, "mean_absolute_difference_in_changes_between_members_as_percent_of_their_mean_size": 82.9}}}, {"quantity": "the saddle's energy from the gas, in eV"}, {"quantity": "the adsorption energy, in eV", "methods_and_checks": ["A model of a step in thermal atomic layer etching. Materials and reagents are varied systematically, so this pair needn't be a known or workable etch. A star marks what is bound to the surface. Each gas is the one written molecule, though some would condense or form dimers, as those of Al and Ga do strongly. Plane-wave PAW DFT on slabs in the DFT code, with no zero-point terms. A learned potential proposed the structures, r²SCAN+rVV10 converged them, and any other method is a single point on those. This sort missed our check against the temperatures at which chlorosilanes begin to exchange Cl for F on fluoride powders, which tests only an order. Over 14 cases, the path's highest point over the free reagent in r²SCAN+rVV10 put 16 of 22 like pairs (73%) in the measured order, where the mark was 75% and chance gives 50%. No other reagent or sort of surface was tested. Si(CH₃)₄, which doesn't react, lay above SiCl₄ on 5 of the 5 fluorides that have both values, where the mark was 5 of 6. No single step's measured barrier was found. RPBE has no dispersion term, so can put a state that dispersion binds, as it does a large adsorbed molecule, far too high. The methods' agreement is therefore also counted without it. A search with twice the effort and another seed led DFT to a highest saddle or a product over 0.1 eV lower in 8 of 28 repeated cases (by up to 1.19 eV), and to another sort of outcome in 3. On bare oxides alone, it found a lower one in 4 of 7. "], "members": [{"member": "CH₃", "note": "F* + Ga(CH₃)₃ → CH₃* + GaF(CH₃)₂. The gas is bound as an adduct, by its Ga to the surface's F. Its own record lists a doubt.", "r²SCAN+rVV10": -1.08, "HSE06-D3(BJ)": -0.94, "rev-vdW-DF2": -0.76, "RPBE": 0.29, "ωB97M-V": -1.01}, {"member": "Cl", "note": "F* + GaCl₃ → Cl* + GaFCl₂. The gas is bound as an adduct, by its Ga to the surface's F.", "r²SCAN+rVV10": -1.37, "HSE06-D3(BJ)": -1.26, "rev-vdW-DF2": -0.98, "RPBE": 0.05, "ωB97M-V": -1.36}, {"member": "NMe₂", "note": "F* + Ga(NMe₂)₃ → NMe₂* + GaF(NMe₂)₂. NMe₂ is dimethylamide. The gas is bound as an adduct, by its Ga to the surface's F. Its own record lists a doubt.", "r²SCAN+rVV10": -2.77, "HSE06-D3(BJ)": -2.45, "rev-vdW-DF2": -2.12, "RPBE": 0.02, "ωB97M-V": -2.78}], "agreement": {"margin": 0.03, "all methods but RPBE": {"on_each_member's_sign": {"agree": 3, "disagree": 0}, "on_each_pair's_order": {"agree": 3, "disagree": 0}}, "all methods": {"on_each_member's_sign": {"agree": 0, "disagree": 2, "too_close_to_tell": 1}, "on_each_pair's_order": {"agree": 2, "disagree": 0, "too_close_to_tell": 1}}, "HSE06-D3(BJ) against r²SCAN+rVV10": {"on_each_member's_sign": {"agree": 3, "disagree": 0}, "on_each_pair's_order": {"agree": 3, "disagree": 0}, "mean_difference": 0.19, "mean_absolute_difference_as_percent_of_the_mean_size": 10.9, "mean_absolute_difference_in_changes_between_members_as_percent_of_their_mean_size": 12.4}, "rev-vdW-DF2 against r²SCAN+rVV10": {"on_each_member's_sign": {"agree": 3, "disagree": 0}, "on_each_pair's_order": {"agree": 3, "disagree": 0}, "mean_difference": 0.453, "mean_absolute_difference_as_percent_of_the_mean_size": 26.1, "mean_absolute_difference_in_changes_between_members_as_percent_of_their_mean_size": 19.5}, "ωB97M-V against r²SCAN+rVV10": {"on_each_member's_sign": {"agree": 3, "disagree": 0}, "on_each_pair's_order": {"agree": 3, "disagree": 0}, "mean_difference": 0.0233, "mean_absolute_difference_as_percent_of_the_mean_size": 1.7, "mean_absolute_difference_in_changes_between_members_as_percent_of_their_mean_size": 4.7}, "RPBE against r²SCAN+rVV10": {"on_each_member's_sign": {"agree": 0, "disagree": 2, "too_close_to_tell": 1}, "on_each_pair's_order": {"agree": 2, "disagree": 0, "too_close_to_tell": 1}, "mean_difference": 1.86, "mean_absolute_difference_as_percent_of_the_mean_size": 106.9, "mean_absolute_difference_in_changes_between_members_as_percent_of_their_mean_size": 84.0}}}, {"quantity": "the reaction energy, in eV", "methods_and_checks": ["A model of a step in thermal atomic layer etching. Materials and reagents are varied systematically, so this pair needn't be a known or workable etch. A star marks what is bound to the surface. Each gas is the one written molecule, though some would condense or form dimers, as those of Al and Ga do strongly. Plane-wave PAW DFT on slabs in the DFT code, with no zero-point terms. A learned potential proposed the structures, r²SCAN+rVV10 converged them, and any other method is a single point on those. This sort missed our check against the temperatures at which chlorosilanes begin to exchange Cl for F on fluoride powders, which tests only an order. Over 14 cases, the path's highest point over the free reagent in r²SCAN+rVV10 put 16 of 22 like pairs (73%) in the measured order, where the mark was 75% and chance gives 50%. No other reagent or sort of surface was tested. Si(CH₃)₄, which doesn't react, lay above SiCl₄ on 5 of the 5 fluorides that have both values, where the mark was 5 of 6. No single step's measured barrier was found. RPBE has no dispersion term, so can put a state that dispersion binds, as it does a large adsorbed molecule, far too high. The methods' agreement is therefore also counted without it. A search with twice the effort and another seed led DFT to a highest saddle or a product over 0.1 eV lower in 8 of 28 repeated cases (by up to 1.19 eV), and to another sort of outcome in 3. On bare oxides alone, it found a lower one in 4 of 7. "], "members": [{"member": "CH₃", "note": "F* + Ga(CH₃)₃ → CH₃* + GaF(CH₃)₂. Its own record lists a doubt.", "r²SCAN+rVV10": 0.94, "HSE06-D3(BJ)": 0.91, "rev-vdW-DF2": 0.94, "RPBE": 1.03, "ωB97M-V": 0.93}, {"member": "Cl", "note": "F* + GaCl₃ → Cl* + GaFCl₂.", "r²SCAN+rVV10": 0.59, "HSE06-D3(BJ)": 0.57, "rev-vdW-DF2": 0.59, "RPBE": 0.69, "ωB97M-V": 0.59}, {"member": "NMe₂", "note": "F* + Ga(NMe₂)₃ → NMe₂* + GaF(NMe₂)₂. NMe₂ is dimethylamide. Its own record lists a doubt.", "r²SCAN+rVV10": -0.05, "HSE06-D3(BJ)": -0.06, "rev-vdW-DF2": 0.01, "RPBE": 0.27, "ωB97M-V": -0.01}], "agreement": {"margin": 0.03, "all methods but RPBE": {"on_each_member's_sign": {"agree": 2, "disagree": 0, "too_close_to_tell": 1}, "on_each_pair's_order": {"agree": 3, "disagree": 0}}, "all methods": {"on_each_member's_sign": {"agree": 2, "disagree": 1}, "on_each_pair's_order": {"agree": 3, "disagree": 0}}, "HSE06-D3(BJ) against r²SCAN+rVV10": {"on_each_member's_sign": {"agree": 3, "disagree": 0}, "on_each_pair's_order": {"agree": 3, "disagree": 0}, "mean_difference": -0.02, "mean_absolute_difference_as_percent_of_the_mean_size": 3.8, "mean_absolute_difference_in_changes_between_members_as_percent_of_their_mean_size": 2.0}, "rev-vdW-DF2 against r²SCAN+rVV10": {"on_each_member's_sign": {"agree": 2, "disagree": 0, "too_close_to_tell": 1}, "on_each_pair's_order": {"agree": 3, "disagree": 0}, "mean_difference": 0.02, "mean_absolute_difference_as_percent_of_the_mean_size": 3.8, "mean_absolute_difference_in_changes_between_members_as_percent_of_their_mean_size": 6.1}, "ωB97M-V against r²SCAN+rVV10": {"on_each_member's_sign": {"agree": 2, "disagree": 0, "too_close_to_tell": 1}, "on_each_pair's_order": {"agree": 3, "disagree": 0}, "mean_difference": 0.01, "mean_absolute_difference_as_percent_of_the_mean_size": 3.2, "mean_absolute_difference_in_changes_between_members_as_percent_of_their_mean_size": 5.1}, "RPBE against r²SCAN+rVV10": {"on_each_member's_sign": {"agree": 2, "disagree": 1}, "on_each_pair's_order": {"agree": 3, "disagree": 0}, "mean_difference": 0.17, "mean_absolute_difference_as_percent_of_the_mean_size": 32.3, "mean_absolute_difference_in_changes_between_members_as_percent_of_their_mean_size": 23.2}}}]}